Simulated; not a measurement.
{"formula": "La2Se2S", "space_group": "Cmc2_1", "property": "second-order optical susceptibility", "method": {"name": "r²SCAN perturbation theory to third order, for the electrons at low frequency with the ions held, on the structure from r²SCAN+rVV10", "program": "The DFT code, with our own scripts for the figures over directions", "known_error": "In our tests on CdTe, ZnGeP₂, GaAs and ZnO, whose gaps in r²SCAN are under 1.5 eV, the largest entries were 1.2, 1.2, 1.35 and 3.2 times those measured with infrared light (ZnO's by Zu et al., arXiv:2304.14532), and a smaller entry was far rougher."}, "notes": ["The response has local fields but no excitons, and keeps r²SCAN's own gap, which is about 1.2 eV on its k-mesh, though a mesh can miss the band edges.", "d is half of χ⁽²⁾, in Voigt's notation with x, y and z along a, b and c. Symmetry, and Kleinman's at low frequency, gives the entries that aren't listed, and all change sign in the inverted crystal.", "A powder's d is Kurtz and Perry's root mean square over orientations, which ignores phase matching. The largest d is a size, without its sign.", "The remaining notes are on the crystal's structure and ground state.", "The gap in r²SCAN+rVV10 is typically 20 to 30% too narrow, by our tests."], "values": {"powder_d_pm_per_V": 13.7, "largest_d_with_pump_and_harmonic_polarised_alike_pm_per_V": 22.2, "light_polarised_for_that_d": "along c", "d_pm_per_V": {"d33": 22.2, "d31": -15.6, "d32": 8.79}, "refractive_indices_for_light_polarised": {"along a": 2.683, "along b": 2.742, "along c": 2.643}, "miller_ratio_pm_per_V": 0.057}, "structure": {"cell": {"a": 4.279, "b": 17.675, "c": 7.38}, "sites": [["La", "4a", 0, 0.0532, 0], ["La", "4a", 0, 0.3154, 0.029], ["Se", "4a", 0, 0.3082, 0.4695], ["Se", "4a", 0, 0.4671, 0.2047], ["S", "4a", 0, 0.1095, 0.3643]], "relaxed_in": "r²SCAN+rVV10", "starting_structure": "a calculated one from the Alexandria database"}, "ground_state": {"method": "r²SCAN+rVV10", "program": "dft", "energy_above_hull_meV_per_atom": 80, "magnetic_order": "none"}, "notes_on_the_results": {"notes": ["Miller's ratio is the powder's d over the cube of the mean linear susceptibility. The run bounds its own numerical error at 0.06 pm/V in an entry of d."]}, "run_times": {"this_property": ["r²SCAN DFPT Raman tensors and χ⁽²⁾ with their ground state (10 atoms, 108 k-points, 320-point k-mesh for the density and further k-points of its own for the field's response): 2.4 min on 16 vCPUs (AMD EPYC)."]}}